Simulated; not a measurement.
{"formula": "PbWO4", "space_group": "I4_1/a", "property": "the elastic constants, and the bulk, shear and Young's moduli", "method": {"name": "small strains, starting from the crystal as relaxed in vdW-DF-cx", "program": "VASP 6.6.1", "run_in": "vdW-DF-cx", "as_run": ["VASP strained the relaxed crystal, in vdW-DF-cx."], "in_general": "The cell is strained slightly along each independent direction, its atoms are relaxed, and the elastic constants are read from the stresses, in the ground state's own method and magnetic order. The moduli are Hill's means for a dense polycrystal at 0 K. They say how a perfect crystal gives at first, and nothing of when it yields or breaks. Our DFT code, VASP or ABINIT gives the forces and stresses, and our own scripts fit the constants to them. Outside our DFT code they also relax the atoms, and they correct VASP's stress for its cutoff."}, "notes": ["VASP strained the relaxed crystal, in vdW-DF-cx."], "structure": {"origin_choice": 2, "cell": {"a": 5.466, "c": 11.991}, "sites": [["Pb", "4a", 0, 0.25, 0.125], ["W", "4b", 0, 0.25, 0.625], ["O", "16f", 0.1442, 0.0173, 0.708]], "relaxed_in": "vdW-DF-cx", "starting_structure": "a measured one from the Crystallography Open Database"}, "values": {"bulk_modulus_in_GPa": 74, "shear_modulus_in_GPa": 26, "Young's_modulus_in_GPa": 71}, "notes_on_the_results": {"notes": ["Elastic constants in GPa (atoms relaxed under strains of about 1%, x along a and y in the plane of a and b): C₁₁ = 115, C₁₂ = 71.3, C₁₃ = 52.2, C₃₃ = 94.9, C₄₄ = 25.0, C₆₆ = 42.1, C₁₆ = −13.7.", "A polycrystal, by Hill's mean: bulk modulus 74.1 GPa, shear modulus 26.3 GPa, Young's modulus 70.6 GPa, Poisson's ratio 0.34."]}, "run_times": {"this_calculation": ["The learned potential PET-OMat, finite-difference Hessian to precondition DFT's relaxation, 5 runs (12 atoms): 11 to 14 s each on 4 vCPUs (AMD EPYC), summing to 61 s.", "VASP, vdW-DF-cx relaxation in a fixed cell for the elastic constants, 5 runs (12 atoms, 128 k-points): from 2.4 min (2 steps) to 19 min (6 steps) on 16 vCPUs (AMD EPYC), summing to 46 min.", "Together these used 12 vCPU-hours."]}}